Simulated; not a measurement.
{"formula": "CsRb2ThI8", "space_group": "P2/m", "property": "electric field gradients and quadrupole couplings", "method": {"name": "r²SCAN+rVV10", "program": "dft", "known_error": "In our tests on 74 crystals, 83 quadrupole couplings of various elements lay typically 10% from the measured ones, and within 25% four times in five, though small ones can be far off."}, "notes": ["The gradients are for atoms at rest. Vzz is the tensor's principal value of largest size. A coupling is the size of eQVzz/h, for the isotope's tabulated quadrupole moment Q (Stone, IAEA, INDC(NDS)-0833, 2021). A site's number counts its element's sites in the structure's order.", "Spin–orbit coupling is left out, which can move the gradients at and beside Th and I. In our tests it moved some heavy elements' by next to nothing, and Bi's in Bi₂Se₃ by over half.", "We haven't compared a gradient at Th with measurement, so the known error doesn't cover it."], "caution": "Some of these results are doubtful; see the notes after them.", "values": {"sites": {"Cs": {"Vzz_1e21_V_per_m2": -1.3, "asymmetry": 0.21, "isotope": "133Cs", "quadrupole_coupling_size_MHz": 0.108, "highest_NQR_line_MHz": 0.023}, "Rb": {"Vzz_1e21_V_per_m2": -2.59, "asymmetry": 0.54, "isotope": "87Rb", "quadrupole_coupling_size_MHz": 8.35, "highest_NQR_line_MHz": 4.37}, "Th": {"Vzz_1e21_V_per_m2": -8.91, "asymmetry": 0.69, "isotope": "229Th", "quadrupole_coupling_size_MHz": 670, "highest_NQR_line_MHz": 186}, "I1": {"Vzz_1e21_V_per_m2": 12.1, "asymmetry": 0.46, "Vzz_axis": "towards a neighbouring Th", "isotope": "127I", "quadrupole_coupling_size_MHz": 201, "highest_NQR_line_MHz": 58.1}, "I2": {"Vzz_1e21_V_per_m2": 68.1, "asymmetry": 0.02, "Vzz_axis": "along a (towards a neighbouring I)", "isotope": "127I", "quadrupole_coupling_size_MHz": 1133, "highest_NQR_line_MHz": 340}, "I3": {"Vzz_1e21_V_per_m2": 9.93, "asymmetry": 0.45, "Vzz_axis": "towards a neighbouring Th", "isotope": "127I", "quadrupole_coupling_size_MHz": 165, "highest_NQR_line_MHz": 47.8}}}, "structure": {"cell": {"a": 6.685, "b": 8.184, "c": 10.399, "beta": 108.62}, "sites": [["Cs", "1a", 0, 0, 0], ["Rb", "2n", 0.3457, 0.5, 0.6827], ["Th", "1g", 0.5, 0, 0.5], ["I", "2m", 0.3869, 0, 0.7651], ["I", "2n", 0.2453, 0.5, 0.9991], ["I", "4o", 0.1757, 0.2608, 0.3625]], "relaxed_in": "r²SCAN+rVV10", "starting_structure": "a calculated one from the Alexandria database"}, "ground_state": {"method": "r²SCAN+rVV10", "program": "dft", "energy_above_hull_meV_per_atom": 23, "magnetic_order": "none"}, "notes_on_the_results": {"notes": ["By Löwdin's projections, I1's p orbital along the axis of Vzz holds 1.69 electrons, and the two across it 1.83 each on average; I2's p orbital along the axis of Vzz holds 1.48 electrons, and the two across it 1.93 each on average; I3's p orbital along the axis of Vzz holds 1.71 electrons, and the two across it 1.83 each on average. These counts move charge from anions to cations, so they compare only between sites with like neighbours, and to about 0.03 electron. In our tests such counts followed large changes of a gradient, but not always those of about 10%.", "At Cs, Rb and Th, a coarser mesh of k-points may change the gradient by up to a quarter, or by 0.04 × 10²¹ V/m² where it is small.", "The remaining notes are on the crystal's structure and ground state.", "The crystal's relaxation began in space group P-1 with 12 atoms in the primitive cell, and ended within 0.03 Å of the higher symmetry of space group P2/m.", "The ground state's Fermi level lies about 1.1 eV below a gap of about 0.9 eV, with 1 hole between them for every 12 atoms.", "In our runs, under 1% of the halogen-rich crystals that began from a measured structure were metals without moments. So the real crystal may distort, split its valences or take moments, and have a gap, though HSE06 seldom opened one in such a metal's own structure."]}, "run_times": {"this_property": ["r²SCAN+rVV10 single point with electric field gradients, 2 runs (12 atoms): 30 s (168 k-points) and 1.8 min (384 k-points) on 16 vCPUs (Intel Xeon).", "r²SCAN+rVV10 single point (12 atoms, 168 k-points): 55 s on 16 vCPUs (Intel Xeon).", "Together these used 52 vCPU-minutes."]}}